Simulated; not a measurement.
{"property": "capture of carriers at a defect's level", "host": "hexagonal La₂O₃", "formula": "La2O3", "space_group": "P-3m1", "defect": "C on a site of O", "symbol": "C_O", "level": "(+3/+2)", "method": "Every value is calculated by DFT, and not measured, in our plane-wave PAW DFT code. Each is under its method's name: the screened hybrid HSE06; DD-r²SCAN, which is r²SCAN with a share of 1/ε∞ = 0.225 of unscreened exact exchange; the middle-range hybrid HISS; or plain r²SCAN, whose gap is too narrow. The cell has 120 sites, on r²SCAN's lattice, with one mean-value k-point and smooth cutoffs centred on 510 eV (HSE06 and HISS) and 540 eV (DD-r²SCAN and r²SCAN). Each charge's start came from a search of many sites, shapes and spins in r²SCAN and HSE06, on an earlier build. HSE06 relaxed those starts. To find two states that a downhill path joins, one charge's structure is then given the other charge and relaxed. Each method relaxed both states at those spins, and followed each along the line through the minima, with closed shells kept unpolarised. Lower electronic states were searched for at both minima's structures, and not at the other points. The points take a looser SCF tolerance than the default, which moved a test's energy by under 0.2 meV. Where the carrier leaves its orbital on the defect, the difference of the two curves is extended as a straight line. Levels have Kumagai and Oba's correction (Phys. Rev. B 89, 195205), and count from that method's own band edges. The ions beyond the cell are added, as a second vibration that a point charge displaces, to the relaxation energies, Huang–Rhys factors, light, barriers and cross-sections. Cross-sections follow Alkauskas, Yan and Van de Walle (Phys. Rev. B 90, 075202), on each method's anharmonic curves. All take HSE06's electron–phonon coupling with the bands within 26 meV of the edge, uncorrected for the cell's charge, and a point charge's Sommerfeld factor at HSE06's harmonic mean mass. That analysis is by our own code. There is no spin–orbit coupling, dispersion term, vibrational entropy or narrowing of the gap by vibrations.", "lab_check": {"result": "This kind missed most of the marks that were set before it was compared with measurements. Only its levels passed. The figures are HSE06's, mostly for Si, Ge and GaN, and no gate oxide or silicon nitride was checked.", "levels": "Passed in HSE06 and DD-r²SCAN, and missed in the other two. 55 of 57 were found, and missed by 0.13 eV on average (10% of the gap), and by up to 0.67. DD-r²SCAN's missed by 0.13, HISS's by 0.18 and r²SCAN's by 0.28. Differences within a host missed by 0.14 eV, which is 90% of their mean size, though those over 0.2 eV had the right sign in 93% of pairs. The only three in oxides (Ga₂O₃ and ZnO) were all about 0.4 eV too shallow (34 to 71% of their depth). HSE06's gaps of GaN and AlN are 8% too narrow, and the other hybrids' 5 to 16% too wide. Oxides' gaps may be further off.", "relaxation_energies": "Missed. 20 were too large by 0.17 eV on average (53% of the measured mean), as an offset and not a factor, and the other hybrids' were larger still. In GaN about 0.07 eV of that comes from how the measured ones are defined. Changes within a host were good to 28%, and those over 0.1 eV had the right sign in 96% of pairs. Ten phonon energies were 37% too low, largely as they leave out the ions beyond the cell.", "light": "Missed. All 16 energies were too low, by 0.45 eV on average (17%; DD-r²SCAN's missed by 12% and HISS's by 11%) and by up to 1.3 in ZnO, though changes over 0.2 eV within a host all had the right sign. Ten widths in GaN were within 11% on average, but their order was unreliable.", "cross_sections": "Missed badly. 30 of 44 got a value. The 16 that release under three times their relaxation energy were off by a median factor of 10, and by up to 10⁵. The other 14 were off by a median factor of about 6,000, and by up to 10¹⁰ or more, nearly all too low, as were all 7 at attractive centres.", "barriers": "Missed. The cross-sections' own had a value for only 11, which missed by 0.02 eV on average, or as much as their size. Of the 16 classical barriers on the curves, 8 were under 0.1 eV, and the rest were 0.12 to 2.3 eV. So a high barrier or a small cross-section here doesn't show that the real capture is slow."}, "known_error": "A random sample, of 69 levels of 25 defects, was repeated in HSE06 in a cell about twice as large, at one k-point. In gaps over 2 eV the levels moved by 0.3% of the gap on average, the relaxation energies by 1.5% of their mean and the barriers by 5% of theirs. In narrower gaps those were 1.3%, 7% and 27%, the last mostly in a few cases. Cross-sections typically moved under twofold, but at worst by over 10⁵ (in Ge). By the later, fuller set of those repeats, about one in nine distances between the minima, and one in seven Huang–Rhys factors, moved by 10% or more. Searching 26 crossings in all coordinates changed their barriers by about 20% of their mean, and lowered 5 by over 0.1 eV. In a small cell, VASP's HSE06 repeated 172 sums of the two relaxation energies to 0.3% of their mean in the wider gaps, and to 0.5% in the narrower. In one more it ended in another electronic state, and was 55% higher. A barrier that rests on an extended curve is rough. Searching 61 defects again, with three times the random moves, found a lower state at 7 of their 183 stable charges (4%).", "definitions": "Q is the mass-weighted distance along the straight line from the higher charge's minimum (x = 0) to the lower's (x = 1). A charge's relaxation energy is its energy at the other's structure above its own minimum. Its phonon energy is from the cell's curvature along Q about that minimum, and its Huang–Rhys factor counts the phonons in its relaxation. A barrier on the curves is the least classical energy at which the two states meet, with the carrier at its band's edge. Tunnelling or a crossing off the line can make a real activation energy far lower, and a repulsive centre's field adds to it. Marcus's is (released − λ)²/4λ, for the mean relaxation energy λ, where the two are within twofold. A capture is inverted if it releases more than the final charge's relaxation energy. Light's energies are vertical ones, between the level and that band's edge. They're given where they lie in the gap and both charges keep the carrier on the defect, and don't show that it glows. A width is at half height, for a Gaussian. It takes one vibration along the line for all those in the cell, and so is narrower than they would give wherever soft and stiff ones both take part. A cross-section is for direct capture by many phonons alone, into one final structure, and is the coefficient over √(3kT/m), with the density-of-states mass. It leaves out capture through excited or hydrogen-like states, other vibrations, Auger capture and light, so a real one can be far larger. The carrier is taken to be in its band, though many oxides trap holes by themselves. A host's atom between the sites, with an empty site beside it, has sometimes just swung aside by about 1 Å, with its bonds whole. A small v is a vacancy.", "notes_with_values_in_HSE06_unless_they_name_another_method": ["In this host HSE06 traps a hole with no defect, about 0.29 eV from its band's edge. So a defect binds one only by as much as its level is deeper than that."], "band_gap_eV": {"HSE06": 5.24, "DD-r²SCAN": 6.03, "HISS": 5.89, "r²SCAN": 4.23}, "level_above_valence_band_eV": {"HSE06": 1.99, "DD-r²SCAN": 2.33, "HISS": 2.43, "r²SCAN": 1.27}, "distance_between_the_minima_u½Å": {"HSE06": 3.25, "DD-r²SCAN": 3.18, "HISS": 3.2, "r²SCAN": 3.08}, "longest_move_of_an_atom_Å": {"HSE06": 0.14, "DD-r²SCAN": 0.15, "HISS": 0.15, "r²SCAN": 0.14}, "part_of_each_relaxation_energy_from_ions_beyond_the_cell_eV": 0.31, "states": [{"charge": 3, "net_spin_μB": 1, "structure_in_HSE06": "One O lies between the sites, with 1 C at 1.21 Å, 3 La at 2.49 to 2.72 Å and 3 O at 3.02 to 3.20 Å. One C lies on a 6-fold site of O, with 1 O at 1.21 Å and 6 La at 2.78 to 3.03 Å. A 4-fold site of O is empty, 1.97 Å from the O and 3.14 Å from the C. Those two atoms are 1.21 Å apart.", "relaxation_energy_eV": {"HSE06": 1.19, "DD-r²SCAN": 1.25, "HISS": 1.31, "r²SCAN": 1.06}, "phonon_energy_meV": {"HSE06": 28, "DD-r²SCAN": 29, "HISS": 30, "r²SCAN": 27}, "Huang_Rhys_factor": {"HSE06": 37.0, "DD-r²SCAN": 37.0, "HISS": 38.0, "r²SCAN": 32.0}}, {"charge": 2, "net_spin_μB": 2, "structure_in_HSE06": "One O lies between the sites, with 1 C at 1.31 Å, 3 La at 2.42 to 2.58 Å and 2 O at 3.05 to 3.08 Å. One C lies on a 6-fold site of O, with 1 O at 1.31 Å and 6 La at 2.80 to 2.94 Å. A 4-fold site of O is empty, 1.89 Å from the O and 3.15 Å from the C. Those two atoms are 1.31 Å apart.", "relaxation_energy_eV": {"HSE06": 1.17, "DD-r²SCAN": 1.23, "HISS": 1.27, "r²SCAN": 1.09}, "phonon_energy_meV": {"HSE06": 26, "DD-r²SCAN": 27, "HISS": 27, "r²SCAN": 26}, "Huang_Rhys_factor": {"HSE06": 39.0, "DD-r²SCAN": 39.0, "HISS": 40.0, "r²SCAN": 35.0}}], "electron_capture": {"reaction": "C_O(+3) + e⁻ → C_O(+2)", "centre": "attractive", "energy_released_eV": {"HSE06": 3.25, "DD-r²SCAN": 3.7, "HISS": 3.46, "r²SCAN": 2.96}, "barrier_rests_on_an_extended_curve_in": "HSE06 and HISS", "Marcus's_barrier_eV": {"HSE06": 0.91, "DD-r²SCAN": 1.22, "HISS": 0.91, "r²SCAN": 0.83}, "emitted_light_eV": {"HSE06": 2.07, "DD-r²SCAN": 2.47, "HISS": 2.19, "r²SCAN": 1.87}, "its_width_at_0_K_eV": {"HSE06": 0.48, "DD-r²SCAN": 0.5, "HISS": 0.51, "r²SCAN": 0.47}, "absorbed_light_that_frees_the_carrier_eV": {"HSE06": 4.43, "DD-r²SCAN": 4.95, "HISS": 4.77, "r²SCAN": 4.02}, "doubts_on_the_cross_section": "An attractive centre often captures much faster through its hydrogen-like states.", "direct_multiphonon_cross_section_at_300_K_cm²": {"HSE06": "under 1e-24", "DD-r²SCAN": "under 1e-24", "HISS": "under 1e-24", "r²SCAN": 1.3e-23}, "in_HSE06": {"coupling_eV_per_u½Å": 0.0065, "coupling_taken_at": "C_O(+2)", "Sommerfeld_factor_at_300_K": 19.0}}, "hole_capture": {"reaction": "C_O(+2) + h⁺ → C_O(+3)", "centre": "repulsive", "energy_released_eV": {"HSE06": 1.99, "DD-r²SCAN": 2.33, "HISS": 2.43, "r²SCAN": 1.27}, "barrier_rests_on_an_extended_curve_in": "DD-r²SCAN and r²SCAN", "barrier_on_the_curves_eV": {"r²SCAN": 0.01}, "Marcus's_barrier_eV": {"HSE06": 0.14, "DD-r²SCAN": 0.24, "HISS": 0.25, "r²SCAN": 0.01}, "emitted_light_eV": {"HSE06": 0.8, "DD-r²SCAN": 1.08, "HISS": 1.12, "r²SCAN": 0.21}, "its_width_at_0_K_eV": {"HSE06": 0.48, "DD-r²SCAN": 0.49, "HISS": 0.51}, "absorbed_light_that_frees_the_carrier_eV": {"HSE06": 3.16, "DD-r²SCAN": 3.56, "HISS": 3.71, "r²SCAN": 2.35}, "direct_multiphonon_cross_section_at_300_K_cm²": {"HSE06": 1.9e-20, "DD-r²SCAN": 1.1e-21, "HISS": 1e-21, "r²SCAN": 7.3e-19}, "its_range_among_the_hybrids_in_decades": 1.3, "in_HSE06": {"coupling_eV_per_u½Å": 0.0059, "coupling_taken_at": "C_O(+3)", "Sommerfeld_factor_at_300_K": 0.0007, "coefficient_at_300_K_cm³_per_s": 1.5e-13, "cross_section_cm²": {"150 K": 5.2e-22, "450 K": 1.3e-19}, "its_activation_energy_near_300_K_eV": 0.13}}, "agreement_between_methods": {"the_level_lies": {"in the gap's lower half": "HSE06, DD-r²SCAN, HISS and r²SCAN"}, "the_lower_barrier_on_the_curves_is": {"the hole's": "HSE06, DD-r²SCAN, HISS and r²SCAN"}, "the_electron's_capture_is": {"inverted": "HSE06, DD-r²SCAN, HISS and r²SCAN"}, "the_hole's_capture_is": {"inverted": "HSE06, DD-r²SCAN, HISS and r²SCAN"}, "range_of_λ_among_the_hybrids_as_percent_of_its_mean": 9}, "atoms_in_HSE06": {"orbital_that_takes_the_carrier": "By Löwdin's projections at x = 0.5 and one k-point, which can make like atoms differ, it has 54% on C1 (mostly p), 17% on O1 (mostly p) and 6% on La6 (mostly d), and 1% on the half of the atoms that is furthest from the defect.", "bonds_and_near_distances_that_change_most_Å_from_+3_to_+2": ["La5–C1 3.032 → 2.847", "O6–La11 2.991 → 2.848", "La10–O5 3.013 → 2.871", "O1–La5 2.719 → 2.582", "La9–O5 2.765 → 2.658", "La1–O6 2.600 → 2.706"], "columns": "atom | place at x = 0, in Å from the defect's middle | move to x = 1, in Å | moments at x = 0 and 1, in μB | Bader charges likewise", "nearest_atoms": ["C1 | -0.98 -0.57 -0.90 | 0.04 0.04 -0.07 | 0.49 0.98 | 0.51 -0.09", "O1 | -0.07 -0.04 -0.29 | 0.12 0.07 0.00 | 0.20 0.34 | -1.32 -1.34", "La1 | 1.23 -2.01 0.50 | -0.06 0.04 0.00 | 0.04 0.07 | 2.10 2.11", "La2 | -1.12 2.07 0.50 | 0.00 -0.07 0.00 | 0.04 0.07 | 2.10 2.11", "La3 | 3.12 1.79 0.43 | 0.00 -0.01 -0.01 | 0.00 0.00 | 2.12 2.12", "O2 | 2.84 1.63 2.78 | -0.01 -0.01 -0.01 | 0.00 0.00 | -1.41 -1.41", "La4 | 1.05 0.59 3.88 | -0.01 0.01 0.00 | 0.00 0.00 | 2.13 2.13", "O3 | -0.79 1.74 2.83 | -0.01 -0.01 0.02 | 0.00 0.00 | -1.41 -1.41", "O4 | 1.11 -1.56 2.82 | -0.01 0.00 0.02 | 0.00 0.00 | -1.41 -1.41", "La5 | 1.19 0.72 -2.59 | -0.09 -0.06 0.02 | 0.01 0.08 | 2.13 2.13", "La6 | -3.01 -1.74 0.60 | 0.06 0.05 0.00 | 0.02 0.10 | 2.12 2.12", "La7 | -0.96 -2.91 -2.57 | 0.02 0.06 0.01 | 0.06 0.10 | 2.11 2.11", "La8 | -3.01 0.63 -2.58 | 0.06 -0.01 0.01 | 0.06 0.10 | 2.11 2.11", "O5 | 1.02 2.73 -0.78 | 0.03 0.12 -0.05 | 0.00 0.00 | -1.46 -1.47", "O6 | 2.90 -0.50 -0.79 | 0.12 -0.04 -0.05 | 0.00 0.00 | -1.46 -1.47", "La9 | 1.07 5.15 0.56 | 0.01 -0.02 -0.01 | 0.00 0.00 | 2.15 2.14", "La10 | 3.09 4.07 -2.52 | -0.04 -0.02 0.01 | 0.00 0.00 | 2.14 2.14", "La11 | 5.07 0.63 -2.52 | -0.04 -0.02 0.01 | 0.00 0.00 | 2.14 2.14"]}, "curves_in_HSE06": {"columns": "x | Q in u½Å | the cell's energy in eV above its own minimum, of C_O(+3) | of C_O(+2). Brackets mark a point that the curve leaves out, as one charge's electrons are changing their state there or before it, and a dash one that wasn't obtained.", "points": ["-1.53 | -4.97 | 2.619 | –", "-1.15 | -3.73 | 1.416 | (4.144)", "-0.77 | -2.50 | 0.614 | 2.807", "-0.39 | -1.26 | 0.151 | 1.698", "0.00 | 0.00 | 0.000 | 0.866", "0.25 | 0.81 | 0.059 | 0.482", "0.50 | 1.63 | 0.230 | 0.212", "0.75 | 2.44 | 0.505 | 0.052", "1.00 | 3.25 | 0.877 | 0.000", "1.41 | 4.58 | 1.665 | 0.136", "1.86 | 6.04 | (2.700) | 0.594", "2.32 | 7.56 | – | 1.394", "2.82 | 9.17 | – | 2.592"]}, "host_crystal": {"primitive_cell_Å": ["3.9352 0.0000 0.0000", "-1.9676 3.4080 0.0000", "0.0000 0.0000 6.1270"], "supercell_matrix": [[2, 4, 0], [2, -2, 0], [-1, -2, -2]], "nearest_image_Å": 13.6, "means_over_directions_in_r²SCAN": {"optical_permittivity": 4.45, "static_permittivity": 26.2, "mean_longitudinal_optical_phonon_meV": 64}, "masses_of_one_band_and_valley_in_HSE06": {"electron": {"density_of_states": 1.0, "harmonic_mean": 1.0}, "hole": {"density_of_states": 2.3, "harmonic_mean": 1.9}}}, "notes_on_the_results": {"notes_with_values_in_HSE06_unless_they_name_another_method": ["This C_O(+3) lies 0.59 eV above the lowest that was found at that charge, and so is metastable. The level between the two charges' lowest states is at 2.58 eV from the valence band's edge.", "C_O(+3) is never the lowest charge (a negative U), by at least 0.35 eV: +4 and +2 are equal at 2.93 eV from the valence band's edge."]}, "run_times": ["HSE06 relaxation and search for lower electronic states in our DFT code, 4 runs (120 atoms): 24 to 40 s each on one H100.", "HSE06 in our DFT code: both charges' relaxations, the points of both curves, and the searches for lower electronic states (120 atoms): 215 s on one H100.", "HSE06 relaxation of the perfect supercell, and band edges in the primitive cell, in our DFT code (120 atoms): 19 s on one H200.", "HSE06 electron–phonon couplings with the band edges in our DFT code (120 atoms): 249 s on one H100.", "DD-r²SCAN in our DFT code: both charges' relaxations, the points of both curves, and the searches for lower electronic states (120 atoms): 288 s on one H100.", "DD-r²SCAN relaxation of the perfect supercell, and band edges in the primitive cell, in our DFT code (120 atoms): 19 s on one H200.", "HISS in our DFT code: both charges' relaxations, the points of both curves, and the searches for lower electronic states (120 atoms): 271 s on one H100.", "HISS relaxation of the perfect supercell, and band edges in the primitive cell, in our DFT code (120 atoms): 31 s on one H200.", "r²SCAN in our DFT code: both charges' relaxations, the points of both curves, and the searches for lower electronic states (120 atoms): 1,164 s on 32 vCPUs (AMD EPYC 9755).", "r²SCAN relaxation of the perfect supercell, and band edges in the primitive cell, in our DFT code (120 atoms): 18 s on 32 vCPUs (AMD EPYC)."]}